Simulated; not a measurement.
{"fragment": "SiH2I", "formula": "SiH2I", "covered_by": "Si*, 20 in the cell, or 12.6 a nm²", "face": "MnP-type RhSi(011)", "about": "Part of a network of reactions for the thermal atomic layer deposition of RhSi on itself. The slab was cut from the crystal at rev-vdW-DF2's lattice (a = 5.570, b = 3.107, c = 6.393 Å), and is 7.0 Å thick, with its lowest 50% of atoms held and Si outermost. In rev-vdW-DF2 it had the lowest surface energy of 38 endings of 9 low-index faces that aren't polar, each in its smallest cell, at chemical potentials midway between those of the film's equilibria with its two neighbouring solids. In rev-vdW-DF2's tests of this slab with Cl, CO and an adatom, a finer k-mesh than the energies' moved an energy of adsorption by up to 0.02 eV (1.2%), and more held layers by 0.05 eV (3.8%), where the percentages are of those energies' mean size. The film is taken to be this form of the crystal, though it may grow in another, or be amorphous.", "method": "Plane-wave PAW DFT in our DFT code. rev-vdW-DF2 made the structures and vibrations, from starts that learned potentials proposed, and r²SCAN+rVV10, optB88-vdW and RPBE are single points on those structures. optB88-vdW is close kin to rev-vdW-DF2, so their agreement shows little. RPBE has no dispersion, so it binds large fragments too weakly, to the slab and to each other. A star marks what is adsorbed. Energies are electronic, with no zero-point energy unless they say so. PET-MAD ran with D3 dispersion. The slab is Rh48Si48, with its lowest 48 atoms held, in a cell of 1.58 nm² by 25 Å, with a dipole correction. Its k-mesh is 2×2 shifted for structures and 2×2 shifted for energies, which are extrapolated from a Gaussian smearing of 0.2 eV. Each energy had a search for lower electronic states. rev-vdW-DF2's also tested for a magnet, and the other methods have spin only where it found one. In a bond or a structure the slab's atoms are marked (s) and the layer's (l), and z is from the slab's highest atom under the layer alone. Atoms count as bonded within 1.22 times the sum of their covalent radii plus 0.1 Å, and hollows of different stacking aren't told apart. Wavenumbers are with the slab held still, so by the reduced mass the stretch of a bond to one of its atoms is too low, by up to about half where that atom is much the lighter. The layer is held still too, so the stretch of a heavy atom's bond to one of its light atoms can be several times too low. The layer serves as the surface. Its atoms stay near their places in the lowest arrangement found in which all touch the slab, and none of the slab's moves by over about 1.8 Å. Each energy is taken against that layer alone. Whatever the equation names is added to the whole layer. Whether such a layer would form, or last at a process's temperature, isn't tested here.", "the_layer_alone_in_rev-vdW-DF2": {"copies_by_their_bonds": {"Si to 2 Rh and 1 Si": 8, "Si to 1 Rh and 1 Si": 7, "Si to 1 Si": 3, "Si to 2 Rh": 1, "Si to 1 Rh and 2 Si": 1}, "contacts_of_bonding_length_between_copies": {"Si–Si": 27}}, "known_errors": ["Against 9 binding energies of H, O and small molecules on Ru, Rh and Ir, derived from measurements, the mean absolute error was 0.33 eV (29% of the mean size) in rev-vdW-DF2, 0.49 (43%) in r²SCAN+rVV10, 0.33 (29%) in optB88-vdW and 0.29 (25%) in RPBE. In rev-vdW-DF2, all of them were too strong. RPBE's error is mostly that of NH₃ and two alkanes, which it binds too weakly or not at all. In rev-vdW-DF2, 7 differences between them of over 0.2 eV (0.61 on average) were 25% off, and 100% had the right sign. So rev-vdW-DF2 missed our pass mark (0.2 eV and 25%, with differences under 50% off and 85% right in sign). Trends between faces are barely tested. No measured case had a halogen, a precursor or a large ligand, or was on Mo or a compound.", "That check is of clean faces. Among spectators only two values were checked, water's binding among O on Ru and CO's barrier to burning among O on Rh (with 0.44 of a layer, against the measured 0.5), and the mean absolute error was 0.18 eV (20% of the mean size) in rev-vdW-DF2, 0.33 (37%) in r²SCAN+rVV10, 0.18 (21%) in optB88-vdW and 0.27 (30%) in RPBE. These are too few for a pass.", "A lower arrangement may exist. A fragment that is no step's reactant has seldom had such a start.", "Of 161 random states and tops on covered faces, a search twice as long from another seed found one lower by over 0.1 eV for 29 (18%), by 1.12 eV at most, and only a higher one for 25. It found one for 1 of the 2 that had none.", "In 14 random cases with no spin in the narrower cells, VASP's r²SCAN+rVV10 gave the saddles' heights over their two ends within 0.008 eV of this program's on average (1.0% of their mean size), and 0.04 eV at worst."], "search": "The learned potential PET-MAD relaxed 40 starts, and then 16 changes to the lowest. Another learned potential relaxed the lowest again, with more starts. DFT relaxed 4 of the proposed structures.", "reaction": "SiH4(g) + HI(g) → SiH2I* + 1.5 H2(g)", "its_energy_eV": {"covered": {"rev-vdW-DF2": -1.54, "r²SCAN+rVV10": -1.66, "optB88-vdW": -1.61, "RPBE": -0.89, "range": "0.77 eV, 54% of their mean size (0.12 eV without RPBE)", "signs": "agree"}, "clean": {"rev-vdW-DF2": -2.32, "r²SCAN+rVV10": -2.48, "optB88-vdW": -2.23, "RPBE": -1.46}}, "rise_from_the_clean_face_eV": {"rev-vdW-DF2": 0.78, "r²SCAN+rVV10": 0.82, "optB88-vdW": 0.62, "RPBE": 0.57, "range": "0.25 eV, 36% of their mean size (0.20 eV without RPBE)", "signs": "agree"}, "in_rev-vdW-DF2": {"bonded": "Si to 1 Si", "bonded_on_the_clean_face": "Si to 2 Rh; H to 1 Rh; I to 1 Si", "bonds_to_the_slab_Å": {"Si1–Si(l)": [2.35]}, "own_bonds_Å": {"Si1–H2": 1.5, "Si1–H3": 1.49, "Si1–I4": 2.48}, "bader_charge_e": -0.05, "bader_charges_e": {"Si1": 1.74, "H2": -0.63, "H3": -0.63, "I4": -0.53}, "work_function_eV": {"the_layer_alone": 4.66, "with_it": 4.68}, "wavenumbers_cm-1": "16 25 56 63 269 339 396 604 691 874 2122 2149", "structure_Å": "Si1 0.00 0.00 3.78; H2 0.54 1.40 3.76; H3 0.75 -0.82 4.78; I4 -2.36 0.12 4.56; Si(l) 0.00 -0.95 1.64"}, "run_times": ["a search for a fragment's layers with the learned potential PET-MAD (132 atoms): 6,828 s on 16 vCPUs (AMD EPYC).", "anneals by molecular dynamics, and relaxations with a learned potential, and not DFT (116 atoms): 104 s on one shared H100.", "relaxations with a learned potential, and not DFT, 2 runs (116 to 120 atoms): 1 to 9 s each on one shared H100.", "rev-vdW-DF2 relaxation of a slab in our DFT code, 8 runs (116 to 120 atoms): 104 to 814 s each on 16 vCPUs (AMD EPYC, Intel Xeon).", "rev-vdW-DF2 single point on a slab in our DFT code, with a search for lower electronic states, 4 runs (116 to 120 atoms): 42 to 478 s each on 16 vCPUs (AMD EPYC, Intel Xeon).", "a search for a fragment's poses with the learned potential PET-MAD (120 atoms): 231 s on 16 vCPUs (AMD EPYC).", "r²SCAN+rVV10 single point on a slab in our DFT code, with a search for lower electronic states, 2 runs (116 to 120 atoms): 243 to 296 s each on 16 vCPUs (AMD EPYC, Intel Xeon).", "optB88-vdW single point on a slab in our DFT code, with a search for lower electronic states, 2 runs (116 to 120 atoms): 49 to 76 s each on 16 vCPUs (AMD EPYC, Intel Xeon).", "RPBE single point on a slab in our DFT code, with a search for lower electronic states, 2 runs (116 to 120 atoms): 34 to 36 s each on 16 vCPUs (AMD EPYC).", "rev-vdW-DF2 force constants of an adsorbate by finite differences in our DFT code (120 atoms): 918 s on 16 vCPUs (Intel Xeon)."]}